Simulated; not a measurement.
{"formula": "CaMnInCl5", "space_group": "C2/c", "property": "effective masses", "method": {"name": "r²SCAN+U+rVV10 without spin–orbit coupling or phonons, as the bare bands' conductivity masses, averaged over each edge's carriers at 300 K", "program": "The DFT code and BoltzTraP2 26.3.1", "known_error": "We have no test on magnets, whose masses depend strongly on the functional and the U."}, "notes": ["A carrier's mass is the harmonic mean over directions.", "The distance to the next band is the least at one k-point, among the states within 0.1 eV of the edge.", "Spin–orbit coupling on its heavy atoms can change the masses markedly.", "The moments are held in their order, which a real crystal may have lost at 300 K. Another order, even of nearly the same energy, can halve or double a heavy mass.", "These masses can depend strongly on the U, and with the same U two codes differed by a quarter in one of our tests. Real carriers in such a crystal may hop as small polarons, which are left out.", "Coordinates of k are in the reciprocal axes of the conventional cell.", "The remaining notes are on the crystal's structure and ground state.", "In our tests on five chlorides and bromides, the gap in r²SCAN with a U was up to 1.5 eV too narrow.", "r²SCAN+U+rVV10 can choose the wrong magnetic order, or give one to a crystal that really has none."], "caution": "The crystal's structure or ground state is in some doubt; see the notes after the results.", "structure": {"cell": {"a": 8.765, "b": 11.9, "c": 9.586, "beta": 111.79}, "sites": [["Ca", "4a", 0, 0, 0], ["Mn", "4e", 0, 0.3207, 0.25], ["In", "4e", 0, 0.6603, 0.25], ["Cl", "4e", 0, 0.906, 0.25], ["Cl", "8f", 0.1252, 0.2063, 0.1193], ["Cl", "8f", 0.1853, 0.428, 0.4507]], "relaxed_in": "r²SCAN+U+rVV10 (U = 1.7 eV on Mn)", "starting_structure": "a calculated one from the Alexandria database"}, "values": {"electron_mass_mₑ": 1.7, "electron_masses_by_direction_mₑ": {"at 19° from the normal to the ab plane": 0.89, "at 19° from a": 1.9, "along b": 6.0}, "electron_density_of_states_mass_mₑ": 3.3, "effective_density_of_conduction_states_at_300_K_per_cm3": 1.5e+20, "conduction_bottom_at": "near k = (0.32, 0, −0.36)", "distance_to_the_next_conduction_band_of_its_spin_eV": 0.2, "hole_mass_mₑ": 2.3, "hole_masses_by_direction_mₑ": {"at 8° from [101]": 1.3, "along b": 2.2, "at 2° from [10−1]": 8.0}, "hole_density_of_states_mass_mₑ": 2.4, "effective_density_of_valence_states_at_300_K_per_cm3": 9.4e+19, "valence_top_at": "Γ", "distance_to_the_next_valence_band_of_its_spin_eV": 0.27}, "ground_state": {"method": "r²SCAN+U+rVV10", "program": "dft", "energy_above_hull_meV_per_atom": 63, "magnetic_order": "antiferromagnetic", "kind_of_order_is_decided_in_this_method": false}, "notes_on_the_results": {"notes": ["The remaining notes are on the crystal's structure and ground state.", "The magnetic order is undecided, since the lowest states are too close to rank with confidence.", "The gap depends on the order: in r²SCAN+U+rVV10 and on the same k-points, another state, with a net moment of 5.0 μB per formula unit, has a gap that is 0.06 eV narrower."]}, "run_times": {"this_property": ["r²SCAN+U+rVV10 single point with band energies, 6 runs (16 atoms, 100 k-points, spin-polarised): from 19 s (bands at 39 k-points) to 2.5 min (bands at 320 k-points) on 16 vCPUs, summing to 8.8 min.", "BoltzTraP2, band interpolation and Boltzmann transport (16 atoms, 12 bands, 505 irreducible k-points): 7 s on 4 vCPUs (Intel Xeon).", "Together these used 2.4 vCPU-hours."]}}